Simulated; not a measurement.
{"series": "Mn adatoms on faces of Mo", "what_changes": "the face", "about": "These values are gathered from the members' own records, and the series may have further members that aren't given here. A pair of members is compared in the methods that have both. The methods disagree on it if two put it in opposite orders, each by more than any stated margin, and it's otherwise too close to tell if one is within that margin. Signs are counted likewise. A percentage is null where the mean size is within the margin. Agreement between methods doesn't show that they're right.", "quantities": [{"quantity": "barrier for hopping, in any other direction, in eV", "methods_and_checks": ["Plane-wave PAW in the DFT code. Sites and paths were searched on a learned potential that was corrected to each member's first method, and were converged in every semilocal one, while any hybrid's values are single points. A barrier for hopping is the highest saddle on the lowest route that was found from the adatom's lowest site to a copy of it, less that site's energy. On flat faces, mostly of metals, r²SCAN+rVV10's barriers have a median error of 26% against 87 measurements, which misses our mark of 20%."], "members": [{"member": "Mo(100)", "note": "Its own record lists a doubt, and the adatom is only metastable on the surface.", "PBEsol": 0.856, "RPBE": 0.84}, {"member": "Mo(211)", "note": "Its own record lists a doubt.", "r²SCAN+rVV10": 1.438, "PBEsol": 1.592}]}, {"quantity": "barrier for exchange with a surface atom, in eV", "methods_and_checks": ["Plane-wave PAW in the DFT code. Sites and paths were searched on a learned potential that was corrected to each member's first method, and were converged in every semilocal one, while any hybrid's values are single points. In an exchange the adatom takes a surface atom's place, and that atom becomes the adatom. On flat faces, mostly of metals, r²SCAN+rVV10's barriers have a median error of 26% against 87 measurements, which misses our mark of 20%."], "members": [{"member": "Mo(100)", "note": "Its own record lists a doubt, and the adatom is only metastable on the surface.", "PBEsol": 1.187, "RPBE": 1.193}, {"member": "Mo(211)", "note": "Its own record lists a doubt.", "r²SCAN+rVV10": 1.734, "PBEsol": 1.386, "RPBE": 1.444}], "agreement": {"margin": 0.02, "all methods": {"on_each_member's_sign": {"agree": 2, "disagree": 0}, "on_each_pair's_order": {"agree": 1, "disagree": 0}}, "RPBE against PBEsol": {"on_each_member's_sign": {"agree": 2, "disagree": 0}, "on_each_pair's_order": {"agree": 1, "disagree": 0}, "mean_difference": 0.032, "mean_absolute_difference_as_percent_of_the_mean_size": 2.5, "mean_absolute_difference_in_changes_between_members_as_percent_of_their_mean_size": 26.1}}}, {"quantity": "adsorption energy, in eV", "methods_and_checks": ["Plane-wave PAW in the DFT code. Sites and paths were searched on a learned potential that was corrected to each member's first method, and were converged in every semilocal one, while any hybrid's values are single points. An adsorption energy is from the clean slab and the free atom, and is negative where the atom binds. Against 26 measured adsorption energies of metal atoms, nearly all on metals, r²SCAN+rVV10's median error is 26% (0.53 eV; always guessing the measured median gives 15%), and it binds too strongly in 21. That misses our mark of 10%."], "members": [{"member": "Mo(100)", "note": "Its own record lists a doubt, and the adatom is only metastable on the surface.", "PBEsol": -4.298, "r²SCAN+rVV10": -3.634, "RPBE": -3.153}, {"member": "Mo(110)", "r²SCAN+rVV10": -3.312, "PBEsol": -3.694, "RPBE": -2.84}, {"member": "Mo(211)", "note": "Its own record lists a doubt.", "r²SCAN+rVV10": -3.721, "PBEsol": -4.155, "RPBE": -3.185}], "agreement": {"margin": 0.02, "all methods": {"on_each_member's_sign": {"agree": 3, "disagree": 0}, "on_each_pair's_order": {"agree": 2, "disagree": 1}}, "r²SCAN+rVV10 against PBEsol": {"on_each_member's_sign": {"agree": 3, "disagree": 0}, "on_each_pair's_order": {"agree": 2, "disagree": 1}, "mean_difference": 0.493, "mean_absolute_difference_as_percent_of_the_mean_size": 12.2, "mean_absolute_difference_in_changes_between_members_as_percent_of_their_mean_size": 46.7}, "RPBE against PBEsol": {"on_each_member's_sign": {"agree": 3, "disagree": 0}, "on_each_pair's_order": {"agree": 2, "disagree": 1}, "mean_difference": 0.99, "mean_absolute_difference_as_percent_of_the_mean_size": 24.4, "mean_absolute_difference_in_changes_between_members_as_percent_of_their_mean_size": 48.2}}}, {"quantity": "barrier for hopping, in the easiest direction, in eV", "methods_and_checks": ["Plane-wave PAW in the DFT code. Sites and paths were searched on a learned potential that was corrected to each member's first method, and were converged in every semilocal one, while any hybrid's values are single points. A barrier for hopping is the highest saddle on the lowest route that was found from the adatom's lowest site to a copy of it, less that site's energy. On flat faces, mostly of metals, r²SCAN+rVV10's barriers have a median error of 26% against 87 measurements, which misses our mark of 20%."], "members": [{"member": "Mo(110)", "r²SCAN+rVV10": 0.27, "PBEsol": 0.31, "RPBE": 0.256}, {"member": "Mo(211)", "note": "Its own record lists a doubt.", "r²SCAN+rVV10": 0.329, "PBEsol": 0.386, "RPBE": 0.327}], "agreement": {"margin": 0.02, "all methods": {"on_each_member's_sign": {"agree": 2, "disagree": 0}, "on_each_pair's_order": {"agree": 1, "disagree": 0}}, "PBEsol against r²SCAN+rVV10": {"on_each_member's_sign": {"agree": 2, "disagree": 0}, "on_each_pair's_order": {"agree": 1, "disagree": 0}, "mean_difference": 0.0485, "mean_absolute_difference_as_percent_of_the_mean_size": 16.2, "mean_absolute_difference_in_changes_between_members_as_percent_of_their_mean_size": 28.8}, "RPBE against r²SCAN+rVV10": {"on_each_member's_sign": {"agree": 2, "disagree": 0}, "on_each_pair's_order": {"agree": 1, "disagree": 0}, "mean_difference": -0.008, "mean_absolute_difference_as_percent_of_the_mean_size": 2.7, "mean_absolute_difference_in_changes_between_members_as_percent_of_their_mean_size": 20.3}}}]}